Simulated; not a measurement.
{"formula": "Ra(HF2)2", "space_group": "Fddd", "property": "electric field gradients and quadrupole couplings", "method": {"name": "r²SCAN", "program": "dft", "known_error": "In our tests on 74 crystals, 83 quadrupole couplings of various elements lay typically 10% from the measured ones, and within 25% four times in five, though small ones can be far off."}, "notes": ["The gradients are for atoms at rest. Vzz is the tensor's principal value of largest size. A coupling is the size of eQVzz/h, for the isotope's tabulated quadrupole moment Q (Stone, IAEA, INDC(NDS)-0833, 2021).", "We haven't compared a gradient at Ra with measurement, so the known error doesn't cover it.", "Our tests had no ²H.", "The values leave out spin–orbit coupling.", "The remaining notes are on the crystal's structure and ground state.", "Nearly all the compounds of Ra from which the hull is built are copies of like elements' compounds, so a missing competing phase is likelier than usual.", "The gap of a halide in r²SCAN is typically 25 to 35% too narrow, by our tests.", "With spin–orbit coupling a gap in r²SCAN is usually too narrow, so it needn't be nearer the real one than the gap without."], "structure": {"origin_choice": 2, "cell": {"a": 5.887, "b": 11.709, "c": 13.018}, "sites": [["Ra", "8a", 0.125, 0.125, 0.125], ["H", "16g", 0.125, 0.125, 0.4951], ["F", "32h", 0.0217, 0.312, 0.0032]], "relaxed_in": "r²SCAN", "starting_structure": "a guess, made by putting other elements into another crystal's structure, with its cell estimated from like compounds, by learned potentials and a fit to DFT's volumes"}, "values": {"sites": {"Ra": {"Vzz_1e21_V_per_m2": 4.18, "asymmetry": 0.54}, "H": {"Vzz_1e21_V_per_m2": 0.85, "asymmetry": 0.03, "Vzz_axis": "towards a neighbouring F", "isotope": "2H", "quadrupole_coupling_size_MHz": 0.059, "highest_NQR_line_MHz": 0.045}, "F": {"Vzz_1e21_V_per_m2": 10.6, "asymmetry": 0.18}}}, "ground_state": {"method": "r²SCAN", "program": "dft", "energy_above_hull_meV_per_atom": 0, "magnetic_order": "none"}, "notes_on_the_results": {"notes": ["Among the atoms of H, Vzz lies along 2 different directions."]}, "run_times": {"this_property": ["r²SCAN single point with electric field gradients (14 atoms, 240 k-points): 35 s on 4 vCPUs (Intel Xeon)."]}}